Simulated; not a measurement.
{"formula": "YHf3Zr2N6", "space_group": "C2/m", "property": "optical response and colour of a metal", "method": {"name": "r²SCAN", "program": "dft", "known_error": "In our tests on 21 metals, its reflectance near 633 nm missed the measured one by 4 percentage points in the median, but by 19 to 28 in copper, TiN and AuAl₂, and in an earlier test by 38 in VN."}, "notes": ["The spectrum is that of independent particles, without local fields or spin–orbit coupling. The free electrons' damping isn't calculated, but taken as 0.1 eV. The transitions between bands are smeared by 0.1 eV, and their lifetimes, which would smooth peaks and dips, are left out.", "A reflectance is a flat surface's at normal incidence, and the colour is that of its mirror reflection in daylight. They and ε are means over polarisations. The film is free-standing and has that mean ε, and the sunlight is AM1.5G. The sphere is far smaller than the wavelength, and a value for a range is a mean over photon energy.", "The lowest plasmon is taken as the first energy at which ε₁ rises through zero with an ε₂ under 2, or under 5 if that zero is sharp. The strongest peak of energy loss can lie far higher."], "structure": {"cell": {"a": 14.234, "b": 3.241, "c": 6.535, "beta": 103.87}, "sites": [["Y", "2a", 0, 0, 0], ["Hf", "2c", 0, 0, 0.5], ["Hf", "4i", 0.3313, 0, 0.169], ["Zr", "4i", 0.3287, 0, 0.6589], ["N", "4i", 0.1609, 0, 0.5912], ["N", "4i", 0.1713, 0, 0.0768], ["N", "4i", 0.4982, 0, 0.2647]], "relaxed_in": "r²SCAN", "starting_structure": "a calculated one from the Alexandria database"}, "values": {"unscreened_plasma_energy_of_free_electrons_eV": 5.18, "least_unscreened_plasma_energy_over_polarisations_eV": 3.88, "polarisation_of_plasmon_and_onset": "in the direction in which the crystal conducts best", "lowest_plasmon_eV": 3.05, "interband_onset_eV": null, "width_of_clear_window_above_plasmon_eV": 0.0, "reflectance_percent": {"450 nm": 63, "550 nm": 82, "633 nm": 85, "650 nm": 86}, "permittivity_at_633_nm": {"ε1": -14, "ε2": 5.0}, "interband_ε2": {"0.5 eV": 64, "0.75 eV": 58, "1 eV": 54, "1.25 eV": 25, "1.5 eV": 12, "2 eV": 4.3, "3 eV": 1.6, "5 eV": 4.0}, "plasmonic_quality_−ε1/ε2_at_633_nm": 2.7, "colour_CIELAB": {"L*": 92, "a*": -4, "b*": 16, "C*": 17}, "sunlight_absorbed_by_an_opaque_piece_percent": 22, "daylight_through_a_10_nm_film_percent": 58, "width_of_hyperbolic_range_eV": 0.0, "absorption_of_a_small_sphere_in_water_um2_per_um3": {"400 to 700 nm": 56, "700 to 1350 nm": 2.0}, "mean_interband_ε2_from_800_to_2500_nm": 42}, "ground_state": {"method": "r²SCAN", "program": "dft", "energy_above_hull_meV_per_atom": 42, "magnetic_order": "none"}, "notes_on_the_results": {"notes": ["The free electrons' plasma energy is 5.18 eV (6.1 along b, 5.3 along c and 3.9 perpendicular to the bc plane). The plasmon is given for light polarised in the direction in which the crystal conducts best. With the transitions between bands, the lowest plasmon lies at 3.05 eV, where that polarisation's ε₁ rises through zero and ε₂, with the free electrons' part, is 1.6.", "For light polarised in the direction in which the crystal conducts best, the ε₂ of the transitions between bands is already over 1 at 0.3 eV, the lowest energy that is looked at, so no onset is given. It is over 1 at the plasmon, so no clear window, in which it would stay under 1, opens there.", "At 633 nm, depending on the polarisation, the reflectance runs from 81 to 88%, a contrast of 8 points by the unrounded values.", "Between 0.5 and 5 eV, a small sphere of it in water absorbs with its most prominent peak at 2.65 eV, where its cross-section for each volume is 158 μm² per μm³ and ε is −3.2 + 1.3i for the polarisation that absorbs most. The sphere's plasmon needs ε₁ near −3.5 and a small ε₂.", "From 0.60 eV to 1.02 eV, ε₁ is negative for one polarisation and positive for another, and that is the widest of several such stretches. But to count as hyperbolic it has to be larger in size than ε₂ in both, and no such range is 0.05 eV wide. Within that stretch it comes nearest at 0.88 eV, where ε is −80 + 34i along b and 40 + 61i perpendicular to the bc plane."]}, "run_times": {"this_property": ["r²SCAN single point with independent-particle optics (12 atoms, 450 k-points, 151 bands, k·p interpolation between the k-points): 60 s on 16 vCPUs (Intel Xeon)."]}}